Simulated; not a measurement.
{"formula": "Sr4Pd4Sn3", "space_group": "C2/c", "property": "electric field gradients and quadrupole couplings", "method": {"name": "r²SCAN", "program": "our DFT code", "known_error": "In our tests on 74 crystals, 83 quadrupole couplings of various elements lay typically 10% from the measured ones, and within 25% four times in five, though small ones can be far off."}, "notes": ["The gradients are for atoms at rest. Vzz is the tensor's principal value of largest size. A coupling is the size of eQVzz/h, for the isotope's tabulated quadrupole moment Q (Stone, IAEA, INDC(NDS)-0833, 2021). A site's number counts its element's sites in the structure's order.", "Spin–orbit coupling is left out, which can move the gradients at and beside Sn. In our tests it moved some heavy elements' by next to nothing, and Bi's in Bi₂Se₃ by over half."], "caution": "Some of these results are doubtful; see the notes after them.", "structure": {"cell": {"a": 22.812, "b": 6.285, "c": 8.569, "beta": 112.56}, "sites": [["Sr", "8f", 0.0655, 0.1485, 0.4602], ["Sr", "8f", 0.1713, 0.3851, 0.9276], ["Pd", "8f", 0.0622, 0.3703, 0.1002], ["Pd", "8f", 0.2195, 0.1452, 0.6076], ["Sn", "4e", 0, 0.6358, 0.25], ["Sn", "8f", 0.1727, 0.1255, 0.2691]], "relaxed_in": "r²SCAN", "starting_structure": "a guess, made by putting other elements into another crystal's structure, and relaxing or resizing it with learned potentials"}, "values": {"sites": {"Sr1": {"Vzz_1e21_V_per_m2": -5.48, "asymmetry": 0.9, "isotope": "87Sr", "quadrupole_coupling_size_MHz": 40.4, "highest_NQR_line_MHz": 6.27}, "Sr2": {"Vzz_1e21_V_per_m2": -4.26, "asymmetry": 0.5, "isotope": "87Sr", "quadrupole_coupling_size_MHz": 31.4, "highest_NQR_line_MHz": 5.13}, "Pd1": {"Vzz_1e21_V_per_m2": 12.9, "asymmetry": 0.23, "Vzz_axis": "at 90° to its shortest bond (to Sn)", "isotope": "105Pd", "quadrupole_coupling_size_MHz": 206, "highest_NQR_line_MHz": 61.0}, "Pd2": {"Vzz_1e21_V_per_m2": 10.6, "asymmetry": 0.41, "Vzz_axis": "at 83° to its shortest bond (to Sn)", "isotope": "105Pd", "quadrupole_coupling_size_MHz": 170, "highest_NQR_line_MHz": 49.4}, "Sn1": {"Vzz_1e21_V_per_m2": 3.58, "asymmetry": 0.26}, "Sn2": {"Vzz_1e21_V_per_m2": -5.84, "asymmetry": 0.39}}}, "ground_state": {"method": "r²SCAN", "program": "our DFT code", "energy_above_hull_meV_per_atom": 0, "magnetic_order": "none"}, "notes_on_the_results": {"notes": ["By Löwdin's projections, Pd1's d orbitals hold 9.40 electrons, and dxy + dx²−y² − (dxz + dyz)/2 − dz² is −0.09, with z along the axis of Vzz; Pd2's d orbitals hold 9.38 electrons, and dxy + dx²−y² − (dxz + dyz)/2 − dz² is −0.15, with z along the axis of Vzz. These counts move charge from anions to cations, so they compare only between sites with like neighbours, and to about 0.03 electron. A positive imbalance makes Vzz more positive, but uneven p orbitals, which aren't counted, often outweigh it.", "The gradient at Pd1 and Pd2 is what is left of large parts that cancel. In our repeats of gradients over 0.3 × 10²¹ V/m² that passed our other checks, our DFT code's and VASP's sizes differed by over a quarter at 3 of 36 sites of Pd and 12 of 55 of Pt.", "At Sr1, Sr2, Sn1 and Sn2, a coarser mesh of k-points may change the gradient by up to a quarter, or by 0.04 × 10²¹ V/m² where it is small.", "Where the asymmetry is near 1, Vzz's sign and axis say little."]}, "run_times": {"this_property": ["Our DFT code, r²SCAN single point with electric field gradients, 2 runs (22 atoms): 32 s (200 k-points) and 38 s (320 k-points) on 16 vCPUs (AMD EPYC).", "Our DFT code, r²SCAN single point (22 atoms, 200 k-points): 45 s on 16 vCPUs (AMD EPYC).", "Together these used 31 vCPU-minutes."]}}